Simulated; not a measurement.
{"what": "The least recoil energy that knocks F off a surface, as in sputtering and in the ion step of plasma atomic layer etching", "surface": "bare TiN(100), then modified (added F: 1 in the cell, or 1.4 per nm²)", "kick": "It's given to the F atom, along the outward normal.", "series": "Other records change the material, its ending, the modifier, its coverage, the kicked atoms or the angle.", "method": "Born–Oppenheimer molecular dynamics in plane-wave PAW DFT, with r²SCAN in VASP, a cutoff of 400 eV and no dipole correction. It has a shifted 2×2 mesh, Gaussian smearing of 0.2 eV, whose free energy it follows, and the PAW files F, N and Ti_pv.", "search": "The kicked atoms are given one common velocity, and the rest start still, at 0 K. Velocity Verlet moves them on VASP's forces, with no thermostat and a time step that keeps each move under about 0.1 Å. As bonds stretch, the electrons are solved again from spin-polarised starts, and a lower state is taken. A trial near the threshold then goes back to about where that state became the lower. The energy that it still gains is added to the outward motion of the kicked atoms and their ligands. A trial ends once the leading atom has turned back, or has come clear, with whatever it carries, by 2.5 Å more than the covalent radii's sum and at least 4 Å, or by 0.8 Å less once it's over the whole slab and pulled by under 0.2 eV/Å. One that does neither in 1.6 ps or 700 steps, or that nears the slab's next image, counts as not leaving. One that is clear counts as leaving if it has energy to spare. That is its kinetic energy along the normal, less the binding that remains and the numerical drift of the total energy, of which a hot molecule, or one with atoms that weren't kicked, is charged only its rise's share. The binding comes from the slab and the fragment calculated apart, each neutral and as it stands. Kicks are tried until one that takes it off and one that doesn't lie within 6%. That assumes that a stronger kick never does less, which can fail where the atom runs into others or can take them with it. Where that seemed likely, a weaker kick was tried too.", "limits": "This is one site and one direction, and counts only the first flight. What leaves is taken to be neutral, and the electrons stay in their lowest state that was found. Their total spin is free to change, which a real flight may be too quick for, and would then cost more. There are no vibrations, which would spread the threshold, and no spin–orbit coupling, which would lower it for a heavy open-shell atom. It isn't the ion energy at which sputtering begins, since an ion passes on only part of its energy, and that has to be turned outwards.", "check_against_measurements": "Three thresholds in r²SCAN were checked against electron-beam damage. A threshold's largest part is the energy to free an atom, which was checked by 24 elements' cohesive energies, without zero-point or spin–orbit terms. In r²SCAN those are a mean of 0.36 eV (6%) off, and the differences between elements 0.51 eV (25%), of which 94% have the right sign. The three thresholds meet the marks that were set beforehand, and those differences miss theirs, of 20%. Neither check has a surface of this sort, so it's unchecked.", "slab": "Ti₃₂FN₃₂, over 71 Å². The slab was cut from the bulk crystal, with 4 atomic layers. The lowest 2 are held at the bulk's places. The modified layer is the lowest, in r²SCAN+rVV10 in our DFT code, of those that learned potentials proposed after 5,711 trial structures. A plasma leaves a layer that is less ordered, and often thicker. Its lattice is r²SCAN+rVV10's, from our DFT code. Its free atoms were relaxed in r²SCAN in VASP, to a largest force of 0.04 eV/Å.", "threshold_in_r²SCAN": {"eV": 6.2, "between_eV": [6.082, 6.416], "found": "where the spare energy vanishes, by interpolation", "the_F_leaves_just_above_it_as": "F", "ratio_to_the_frozen_removal_energy": 1.01}, "doubts": ["Some of these results are doubtful; see the notes after them."], "the_kicked_atoms": {"about": "In r²SCAN, before the kick. Bonds are judged by distance, up to 1.25 times the covalent radii's sum, but none is counted between a compound's cations, and only one for an H on a non-metal. Bader's charges scatter by about 0.1 e between like atoms.", "kicked_mass_Da": 19.0, "depth_of_the_F_under_the_highest_atom_Å": 0.0, "bonds_to_the_rest_Å": {"F–Ti": [1.83]}, "Bader_charges_e": {"the_kicked_F": -0.69, "mean_of_the_atoms_that_hold_it": {"Ti": 1.99}}}, "frozen_removal_energy": {"about": "The energy to take the kicked atoms far away with every atom frozen, theirs and the slab's, as single points on the r²SCAN structure. The slab and the free atoms are each neutral, and each the lowest that a few starting spins led to. The other methods start from r²SCAN's electronic states, and only rVV10 has long-range dispersion. Nothing relaxes, so it's more than a desorption energy.", "eV": {"r²SCAN": 6.12, "r²SCAN+rVV10": 6.16, "PBEsol": 6.26, "RPBE": 5.75}, "the_methods": "agree that it costs energy", "spread_eV": 0.51, "spread_%_of_r²SCAN's": 8.4, "moments_in_r²SCAN_μB": {"free F": 1, "the slab that is left": 0.0}}, "trials_in_r²SCAN": [{"kick_eV": 6.082, "outcome": "F comes clear, but would fall back", "after_fs": 53, "steps_calculated": 36, "highest_rise_Å": 2.85, "kinetic_energy_along_the_normal_eV": 1.72, "binding_that_remains_eV": 1.79, "spare_eV": -0.11, "gained_by_changes_of_spin_state_eV": 0.04, "drift_of_the_total_energy_%_of_the_kick": 0.7}, {"kick_eV": 6.416, "outcome": "F leaves", "after_fs": 45, "steps_calculated": 30, "highest_rise_Å": 2.68, "kinetic_energy_along_the_normal_eV": 2.24, "binding_that_remains_eV": 1.88, "spare_eV": 0.2, "gained_by_changes_of_spin_state_eV": 0.01, "drift_of_the_total_energy_%_of_the_kick": 2.6}, {"kick_eV": 8.862, "outcome": "F leaves", "after_fs": 37, "steps_calculated": 32, "highest_rise_Å": 2.86, "kinetic_energy_along_the_normal_eV": 4.5, "binding_that_remains_eV": 1.8, "spare_eV": 2.67, "gained_by_changes_of_spin_state_eV": 0.01, "drift_of_the_total_energy_%_of_the_kick": 0.4}], "the_slowest_flight_that_left": {"about": "In r²SCAN, after the kick of 6.416 eV. The rise, the kinetic energy and the pull are along the normal, for the centre of mass of the kicked atoms with any ligands that hung on them, less any that have broken away. Their moment is that within the PAW spheres, which hold only part of it.", "columns": ["fs", "rise_Å", "kinetic_energy_eV", "the_cell's_potential_energy_eV", "pull_back_eV_per_Å", "moment_μB"], "rows": [[6.9, 0.54, 5.25, 1.17, 2.87, 0.0], [14.78, 1.07, 3.9, 2.5, 2.13, 0.0], [22.28, 1.51, 3.1, 3.31, 1.47, 0.0], [32.41, 2.05, 2.46, 3.93, 0.87, 0.19], [43.48, 2.59, 2.26, 4.14, 0.24, 0.28]], "hardest_pull_eV_per_Å": 2.87, "at_a_rise_of_Å": 0.54, "as_F_comes_clear": {"angle_from_the_normal_deg": 0, "kinetic_energy_of_its_sideways_motion_eV": 0.0, "kinetic_energy_of_the_slab_eV": 0.19, "largest_move_of_an_atom_of_the_slab_Å": 0.1}}, "least_energy_of_a_particle_that_could_give_the_kick": {"about": "By the kinematics of one elastic head-on collision, from the r²SCAN threshold. They hold only for one direct hit from behind the atom, as by an electron that has crossed a thin foil, and aren't thresholds for a plasma's ions.", "an_ion_eV": {"He": 10.8, "Ne": 6.21, "Ar": 7.1, "Kr": 10.3, "Xe": 14.0}, "an_electron_keV": 51.1}, "tests_of_the_method": {"The frozen removal energy in r²SCAN on a shifted 4×4 mesh": {"eV": 6.12, "difference_eV": 0.0, "difference_%": 0.0}}, "structure": {"about": "In Å, with atoms counted from 0.", "cell": [[8.449, 0.0, 0.0], [0.0, 8.449, 0.0], [0.0, 0.0, 22.4]], "symbols": ["Ti", "Ti", "Ti", "Ti", "Ti", "Ti", "Ti", "Ti", "N", "N", "N", "N", "N", "N", "N", "N", "Ti", "Ti", "Ti", "Ti", "Ti", "Ti", "Ti", "Ti", "N", "N", "N", "N", "N", "N", "N", "N", "Ti", "Ti", "Ti", "Ti", "Ti", "Ti", "Ti", "Ti", "N", "N", "N", "N", "N", "N", "N", "N", "Ti", "Ti", "Ti", "Ti", "Ti", "Ti", "Ti", "Ti", "N", "N", "N", "N", "N", "N", "N", "N", "F"], "positions": [[2.112, 4.224, 2.0], [4.224, 6.336, 2.0], [2.112, 0.0, 2.0], [4.224, 2.112, 2.0], [6.336, 4.224, 2.0], [0.0, 6.336, 2.0], [6.336, 0.0, 2.0], [0.0, 2.112, 2.0], [4.224, 4.224, 2.0], [6.336, 6.336, 2.0], [4.224, 0.0, 2.0], [6.336, 2.112, 2.0], [0.0, 4.224, 2.0], [2.112, 6.336, 2.0], [0.0, 0.0, 2.0], [2.112, 2.112, 2.0], [4.224, 4.224, 4.112], [6.336, 6.336, 4.112], [4.224, 0.0, 4.112], [6.336, 2.112, 4.112], [0.0, 4.224, 4.112], [2.112, 6.336, 4.112], [0.0, 0.0, 4.112], [2.112, 2.112, 4.112], [6.336, 4.224, 4.112], [0.0, 6.336, 4.112], [6.336, 0.0, 4.112], [0.0, 2.112, 4.112], [2.112, 4.224, 4.112], [4.224, 6.336, 4.112], [2.112, 0.0, 4.112], [4.224, 2.112, 4.112], [6.336, 4.212, 6.295], [0.032, 6.337, 6.267], [6.336, 0.012, 6.295], [-0.012, 2.112, 6.295], [2.112, 4.257, 6.267], [4.192, 6.337, 6.267], [2.112, -0.032, 6.267], [4.236, 2.112, 6.295], [-0.001, 4.224, 6.263], [2.112, 6.337, 6.29], [-0.001, 0.001, 6.263], [2.112, 2.112, 6.272], [4.225, 4.224, 6.263], [6.337, 6.337, 6.272], [4.225, 0.001, 6.263], [6.337, 2.112, 6.264], [0.005, 4.23, 8.299], [2.112, 6.337, 8.595], [0.005, -0.005, 8.299], [2.112, 2.112, 8.288], [4.219, 4.23, 8.299], [6.337, 6.337, 8.288], [4.219, -0.005, 8.299], [6.337, 2.112, 8.312], [2.112, 4.212, 8.408], [4.237, 6.337, 8.408], [2.112, 0.012, 8.408], [4.219, 2.112, 8.452], [6.337, 4.23, 8.452], [-0.012, 6.337, 8.408], [6.337, -0.005, 8.452], [0.005, 2.112, 8.452], [2.112, 6.337, 10.427]], "held_atoms": [0, 1, 2, 3, 4, 5, 6, 7, 8, 9, 10, 11, 12, 13, 14, 15, 16, 17, 18, 19, 20, 21, 22, 23, 24, 25, 26, 27, 28, 29, 30, 31], "kicked_atoms": [64], "direction_of_the_kick": [0, 0, 1], "moves_of_over_0.2_Å_by_the_end_of_the_trial_at_6.416_eV": {"F 64": [0.0, 0.0, 2.68]}}, "notes_on_the_results": {"doubts": ["At 6.082 eV much binding remained where the trajectory stopped, 1.79 eV (29% of the kick). That usually means that the fragment still shares charge with the slab, which r²SCAN exaggerates. Any further loss to the slab is neglected.", "At 6.416 eV much binding remained where the trajectory stopped, 1.88 eV (29% of the kick). That usually means that the fragment still shares charge with the slab, which r²SCAN exaggerates. Any further loss to the slab is neglected."]}, "run_times": ["r²SCAN relaxation in VASP (65 atoms): 1,901 s on 32 vCPUs (AMD EPYC).", "single point in VASP (r²SCAN), 7 runs (64 to 65 atoms): 194 to 809 s each on 32 vCPUs (AMD EPYC).", "single points of a free atom or molecule in VASP, in several spin states (r²SCAN) (1 atoms): 45 s on 16 vCPUs (AMD EPYC).", "a leg of a r²SCAN trajectory in VASP, 5 runs (65 atoms): 818 to 4,657 s each on 32 vCPUs (AMD EPYC, Intel Xeon).", "single points in VASP (r²SCAN, r²SCAN+rVV10, PBEsol, RPBE), 2 runs (64 to 65 atoms): 289 to 310 s each on 32 vCPUs (AMD EPYC).", "single points of a free atom or molecule in VASP, in several spin states (r²SCAN, r²SCAN+rVV10, PBEsol, RPBE) (1 atoms): 59 s on 16 vCPUs (AMD EPYC).", "r²SCAN single point in VASP, with Bader's charges by critic2 (65 atoms): 169 s on 32 vCPUs (Intel Xeon)."]}